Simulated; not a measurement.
{"formula": "NaLi2Bi", "space_group": "Fm-3m", "property": "Bader charges", "method": {"name": "r²SCAN, with Bader's analysis of the density", "program": "our DFT code", "known_error": "In our tests on over 100 crystals, our DFT code's and VASP's mean charges of an element differed by 0.01 e in the median, and by about 0.3 e at most, in perchlorates, where our DFT code's match a calculation with all the electrons."}, "notes": ["A Bader charge is not an oxidation state: in a salt it's usually smaller, and in an alloy it also counts how the atoms share the space.", "Our own script averages the atoms' charges, and gives any maximum of the density on a bond between two like atoms of a non-metal or metalloid to those atoms.", "The values leave out spin–orbit coupling.", "The remaining notes are on the crystal's structure and ground state.", "The ground state's two gaps alone don't show whether spin–orbit coupling has inverted the bands.", "Without spin–orbit coupling, the gap in r²SCAN of a compound of Pb, Bi or Po can be far wider than the real one, as it is in PbTe and Bi₂Te₃.", "With spin–orbit coupling a gap in r²SCAN is usually too narrow, unless the bands are inverted, so it needn't be nearer the real one than the gap without."], "values": {"mean_charges_e": {"Na": 0.79, "Li": 0.86, "Bi": -2.51}, "mean_basin_volumes_Å3": {"Na": 10.2, "Li": 4.2, "Bi": 65.5}}, "structure": {"cell": {"a": 6.958}, "sites": [["Na", "4a", 0, 0, 0], ["Li", "8c", 0.25, 0.25, 0.25], ["Bi", "4b", 0.5, 0.5, 0.5]], "relaxed_in": "r²SCAN", "starting_structure": "a calculated one from the Materials Project"}, "ground_state": {"method": "r²SCAN", "program": "our DFT code", "energy_above_hull_meV_per_atom": 0, "magnetic_order": "none"}, "run_times": {"this_property": ["Our DFT code, r²SCAN single point with Bader charges (4 atoms, 432 k-points): 2 s on 4 vCPUs (AMD EPYC)."]}}